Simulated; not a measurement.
{"property": "core-level binding energies and their shifts (XPS)", "surface": "amorphous Ta₂O₅ with 4.7 OH per nm²", "species": "What this step leaves on the surface.", "step": "Later ligand exchange, on amorphous Ta₂O₅ with 4.7 OH per nm²: first TaCl₅ binds at O–H and loses Cl as HCl; and in this step the grafted group loses Cl as HCl to another O–H", "equation": "O–H* + O–TaCl₄* → (O)₂TaCl₃* + HCl", "notation": "A star marks what is bound to the surface. The atoms before a grafted atom count the surface's hydrogens that its ligands have taken, and it may be bonded to more.", "molecules": ["TaCl₅, tantalum pentachloride", "HCl, hydrogen chloride"], "structure_from": "r²SCAN+rVV10 in our DFT code relaxed it, after a search with a learned potential. In that functional the step's energy is +0.47 eV, where a negative one is downhill. That doesn't show that the step occurs, and the product may have lower forms.", "series": ["Core levels after a step on several surfaces: first TaCl₅ binds at X–H and loses Cl as HCl; and in this step the grafted group loses Cl as HCl to another X–H, changing the surface", "Core levels after a step on amorphous Ta₂O₅ with 4.7 OH per nm²: first TaL₅ binds at O–H and loses L as HL; and in this step the grafted group loses L as HL to another O–H, changing the ligand L", "Core levels after a step on amorphous Ta₂O₅ with 4.7 OH per nm²: TaCl₅ loses one Cl after another, the first as it arrives from the gas, changing the number of ligands already lost"], "slab": "The slab was cut from a glass that the learned potential PET-MAD-S 1.6 quenched from the melt, and that r²SCAN+rVV10 relaxed to zero stress. Its lower part is held, and carries three split water molecules. That potential placed the water, and annealed the slab, and r²SCAN+rVV10 then chose among several forms. Here its cell has 66 O, 25 Ta, 10 H and 3 Cl in all, on 1.27 nm², which makes 0.79 of the added species per nm². This is one patch of 1.3 nm² of one glass, whose sites differ from each other and from other patches'. The clean face is metastable, as a rearranged form of a slab of 102 atoms lies about 1.0 eV lower in r²SCAN+rVV10.", "definition": "A binding energy is the energy that takes one electron out of that atom's core shell, with the other electrons relaxed and the nuclei held, as in the main line of an X-ray photoelectron spectrum (XPS). It counts from the clean face's vacuum level, with the substrate's own lines held where they are on the clean face, as spectra are aligned in practice. A measured spectrum counts from the sample's Fermi level, and so lies several eV lower, so it's the distances between the lines here, the substrate's included, that compare with one. A shift is this line less the other, so that a positive one is a higher binding energy. Its initial-state part is the change in the depth of the shell's Kohn–Sham level without a hole, and its final-state part is the rest, which is negative where the hole is better screened. Satellites, multiplets and vibrations are left out.", "method": "Plane-wave PAW DFT in VASP 6.6.1, in r²SCAN, HSE06 and PBEsol, all on that one structure, with a cutoff of 450 eV, real-space projectors, Gaussian smearing of 0.05 eV, the Γ point, and the Coulomb kernel cut off across the vacuum. The PAW files are O, Ta_pv, H and Cl_GW. Each energy is the difference of two self-consistent total energies, with and without the hole (ΔSCF). The hole is spherical and has no spin, and the rest of the core is frozen. The runs have no spin. The electron leaves the slab. Our own classical correction turns the thin slab, with a hole in every cell, into a thick solid with one hole. It treats the hole as a charge in a layered dielectric (after Komsa and Pasquarello, Phys. Rev. Lett. 110, 095505, 2013), whose permittivity is the slab's own answer to a field in r²SCAN. With a hole the bands' fillings are held, with few or no empty bands, so VASP's warnings of too few bands and of their order are expected. The energy is minimised until a step gains under 3 meV, or for at most 16 steps (twice, if those still gain over 30), in PBEsol from the ground state's orbitals, and then in each other functional from the last one's. That aims at the state which grows out of the ground state, though where the hole pulls an empty level down, electrons can drift into it. Charges are Bader's, from critic2, and count the hole's own. They're only a rough guide to a shift, since a hole makes its atom's basin swell, and the border between two atoms of one element moves easily. So a species' gain of Bader electrons overstates what the hole draws from the slab, most of all where its atom is bonded to the surface. A bond here is a distance within about 0.4 Å of the sum of two covalent radii.", "scale": "The calculation gives only differences, so each functional is made to match one measured line of each element, which no shift depends on: Ta 4f7/2 at 21.6 eV from the Fermi level in tantalum (as given by the X-Ray Data Booklet), with HSE06 made to match r²SCAN on TaCl5 gas instead; Cl 2p3/2 at 207.39 eV in HCl gas (as given by Beach, 1985); O 1s at 539.9 eV in H2O gas (as given by Ozaki et al., 2016). ", "known_errors": "Our lab check was on OH, water and small molecules on oxides, half of them on TiO₂. r²SCAN missed 14 measured shifts between two lines of one element in one sample by 0.30 eV on average, or 11% of their mean size (HSE06 by 0.31 eV and PBEsol by 0.29 eV), and by 1.1 at most, and had the right sign in 14 of the 14 of 0.2 eV or more. It missed 4 distances between lines of unlike elements by 0.34 eV on average, or 0.16% (HSE06 by 0.26 eV and PBEsol by 0.53 eV), and by 0.5 at most. That met our own marks. It had no case like this one, with such a species on this sort of substrate, so these values' errors may be larger. A transition metal's own line in a compound is less sure: r²SCAN missed 6 measured shifts of Ti, Cr, Fe and Co between gases by 0.45 eV on average, or 18% (HSE06 by 0.30 eV). The scale of Ta is set in a metallic crystal, and carries over to other materials less well. On such scales r²SCAN's binding energies of gases were off from measurements by -0.1 to +0.1 eV for Sn, -1.2 to -0.3 eV for Ti, -1.1 to -0.3 eV for Cr, +0.3 to +0.4 eV for Fe and +0.2 to +0.9 eV for Co (at most 0.3%), and no other element was tested. A distance between such a line and another element's has that error too, and shifts between like compounds should be surer. On the molecules by which we chose the PAW files, r²SCAN's shifts differed on average from those of all-electron PySCF, whose whole core relaxes, by 0.19 eV for Ta (6%; 3 molecules; 0.07 eV in the final-state part alone), 0.09 eV for Cl (3%; 7 molecules; 0.03 eV in the final-state part alone) and 0.03 eV for O (2%; 8 molecules; 0.05 eV in the final-state part alone). In tests on a few insulators and semiconductors, a line moved by 0.03 eV on average and 0.16 at most with the holes twice as far apart, at the same coverage (21 holes, in PBEsol); by 0.03 eV on average and 0.10 at most with a thicker slab (9 holes, in PBEsol); by 0.01 eV on average and 0.08 at most with a finer k-mesh (15 holes, in PBEsol); by 0.03 eV on average and 0.13 at most with a cutoff of 600 eV and exact projectors (9 holes, in r²SCAN). Between our thin slabs of one compound, the distance of the substrate's own lines from each other varies by up to about 0.4 eV (0.7 in SrTiO₃). No shift of a surface species from a free molecule was checked against measurements, and such a one also has the error of the face's vacuum level. The lines are for this coverage, and include the field of the species in the other cells. In three PBEsol tests outside metals, a quarter of the coverage moved a line by 0.14 to 0.37 eV, or 14 to 27% of the species' change to the vacuum level. A line also depends on its structure: bonds 0.02 Å shorter moved one molecule's Hf 4f by 0.22 eV.", "substrate": {"about": "Its own lines are of a hole on one atom near the clean slab's middle, which is only 6 Å under its outermost atoms, moved by their initial-state shifts to the mean of that element's atoms there.", "binding_energy_eV": {"Ta 4f7/2": {"r²SCAN": 31.09, "HSE06": 31.19, "PBEsol": 30.48}, "O 1s": {"r²SCAN": 535.23, "HSE06": 535.32, "PBEsol": 535.34}}, "standard_deviation_of_those_atoms'_levels_in_r²SCAN_eV": {"Ta": 0.24, "O": 0.39}, "electronic_permittivity_in_the_slab's_middle_in_r²SCAN": 4.7, "change_of_the_vacuum_level_from_the_clean_face's_in_r²SCAN_eV": 1.6}, "lines": [{"line": "Ta 4f7/2", "atom": "Ta1", "which_is": "Ta in Cl3Ta, bonded to 3 Cl, and to 3 O of the surface", "atoms_like_it_with_itself": 1, "bond_lengths_ang": {"Cl": [2.3, 2.35, 2.43], "surface O": [1.92, 1.94, 2.15]}, "height_over_the_clean_face's_outermost_heavy_atom_ang": 0.1, "binding_energy_eV": {"r²SCAN": 30.65, "HSE06": 30.7, "PBEsol": 30.07}, "shifts": [{"from": "the substrate's own line", "eV": {"r²SCAN": -0.43, "HSE06": -0.49, "PBEsol": -0.41}, "initial-state_part_in_r²SCAN_eV": -0.44, "final-state_part_in_r²SCAN_eV": 0.01}, {"from": "free TaCl5's Ta bonded to 5 Cl", "eV": {"r²SCAN": -3.2, "HSE06": -3.15, "PBEsol": -3.18}, "initial-state_part_in_r²SCAN_eV": -2.09, "final-state_part_in_r²SCAN_eV": -1.11}], "in_r²SCAN": {"bader_charge_without_and_with_the_hole_e": [2.71, 2.49], "species'_gain_of_bader_electrons_with_the_hole": 0.59, "correction_for_the_hole's_images_already_included_eV": 2.7}}, {"line": "Cl 2p3/2", "atom": "Cl2", "which_is": "Cl in Cl3Ta, bonded to Ta", "atoms_like_it_with_itself": 3, "bond_lengths_ang": {"Ta": [2.43]}, "hydrogen_bonds": ["accepted from O, 2.33 Å from the H"], "height_over_the_clean_face's_outermost_heavy_atom_ang": 0.1, "binding_energy_eV": {"r²SCAN": 202.58, "HSE06": 202.6, "PBEsol": 202.61}, "shifts": [{"from": "free TaCl5's Cl bonded to Ta (the mean of 5 such atoms, at 205.97 eV in r²SCAN, which lie from 205.54 to 206.26)", "eV": {"r²SCAN": -3.39, "HSE06": -3.4, "PBEsol": -3.36}, "initial-state_part_in_r²SCAN_eV": -2.42, "final-state_part_in_r²SCAN_eV": -0.97}], "in_r²SCAN": {"bader_charge_without_and_with_the_hole_e": [-0.64, 0.06], "species'_gain_of_bader_electrons_with_the_hole": 0.2, "range_of_the_like_atoms'_initial-state_shifts_from_this_one_eV": [-0.03, 0.28], "correction_for_the_hole's_images_already_included_eV": 2.71}}, {"line": "O 1s", "atom": "O3", "which_is": "surface O bonded to 2 Ta, and to Ta of the species", "atoms_like_it_with_itself": 1, "bond_lengths_ang": {"Ta": [1.97, 2.05], "species Ta": [2.15]}, "height_over_the_clean_face's_outermost_heavy_atom_ang": -2.0, "binding_energy_eV": {"r²SCAN": 534.77, "HSE06": 534.83, "PBEsol": 534.88}, "shifts": [{"from": "the substrate's own line", "eV": {"r²SCAN": -0.46, "HSE06": -0.49, "PBEsol": -0.47}, "initial-state_part_in_r²SCAN_eV": -0.48, "final-state_part_in_r²SCAN_eV": 0.02}], "in_r²SCAN": {"bader_charge_without_and_with_the_hole_e": [-1.24, -0.78], "correction_for_the_hole's_images_already_included_eV": 2.5}}, {"line": "O 1s", "atom": "O4", "which_is": "surface O bonded to 2 H and Ta", "atoms_like_it_with_itself": 1, "bond_lengths_ang": {"H": [0.97, 0.98], "Ta": [2.32]}, "hydrogen_bonds": ["donated to O, 2.15 Å from the H"], "height_over_the_clean_face's_outermost_heavy_atom_ang": -2.3, "binding_energy_eV": {"r²SCAN": 538.75, "HSE06": 538.8, "PBEsol": 538.6}, "shifts": [{"from": "the substrate's own line", "eV": {"r²SCAN": 3.51, "HSE06": 3.48, "PBEsol": 3.26}, "initial-state_part_in_r²SCAN_eV": 1.39, "final-state_part_in_r²SCAN_eV": 2.12}], "in_r²SCAN": {"bader_charge_without_and_with_the_hole_e": [-1.28, -0.8], "correction_for_the_hole's_images_already_included_eV": 2.4}}, {"line": "O 1s", "atom": "O5", "which_is": "surface O bonded to Ta, and to Ta of the species", "atoms_like_it_with_itself": 2, "bond_lengths_ang": {"Ta": [1.91], "species Ta": [1.94]}, "height_over_the_clean_face's_outermost_heavy_atom_ang": -0.1, "binding_energy_eV": {"r²SCAN": 534.64, "HSE06": 534.67, "PBEsol": 534.74}, "shifts": [{"from": "the substrate's own line", "eV": {"r²SCAN": -0.59, "HSE06": -0.64, "PBEsol": -0.6}, "initial-state_part_in_r²SCAN_eV": -0.59, "final-state_part_in_r²SCAN_eV": 0.0}], "in_r²SCAN": {"bader_charge_without_and_with_the_hole_e": [-1.1, -0.69], "correction_for_the_hole's_images_already_included_eV": 2.62}}], "agreement_of_the_functionals": {"shifts_whose_sign_they_agree_on": 6, "shifts_whose_sign_they_disagree_on": 0, "their_mean_span": "0.08 eV, or 4% of the shifts' mean size"}, "clean_face's_top_atoms'_binding_energies_in_r²SCAN_eV": ["O bonded to H and Ta, 1.2 Å deep: 535.55", "O bonded to H and Ta, 0.3 Å deep: 537.35", "Ta bonded to 5 O, 3.6 Å deep: 30.95", "O bonded to H and 2 Ta, 1.8 Å deep: 536.95", "O bonded to 2 Ta, 3.0 Å deep: 535.31", "Ta bonded to 6 O, 2.8 Å deep: 30.89", "O bonded to 3 Ta, 2.8 Å deep: 535.59"], "structure": {"about": "In Å, with z along the outward normal. The atoms with lines are numbered, and the rest of the species and the slab's nearest atoms follow.", "cell_ang": [[11.128, 0.0, 0.0], [-0.443, 11.412, 0.0], [0.0, 0.0, 25.0]], "atoms": ["Ta1 0.00 0.00 0.00", "Cl2 2.07 -1.27 0.03", "O3 0.50 0.23 -2.08", "O4 -2.21 -4.99 -2.36", "O5 0.97 1.67 -0.16", "Cl -0.19 -0.53 2.23", "Cl -1.95 1.31 0.09", "H -1.57 -4.51 -1.82", "H -1.75 -5.78 -2.70", "Ta 1.24 2.14 -2.00", "O -1.02 -1.33 -0.95", "Ta -0.81 -1.02 -2.84", "Ta -3.17 -3.75 -4.06", "H 3.17 0.40 -1.17", "O -1.95 -2.53 -3.35", "O -0.47 2.66 -2.63", "O -4.52 5.74 -4.18", "O 0.75 -2.38 -2.83", "O -1.95 -4.97 -5.09", "O -2.03 0.44 -3.10", "O 1.91 1.80 -3.84", "O 3.11 1.09 -1.85", "O -0.09 -0.63 -4.68", "O 2.07 3.85 -1.71", "O -1.83 4.17 -4.24", "O -4.72 -3.07 -3.05", "Ta 3.35 0.58 -3.83", "Ta -1.84 2.18 -3.91", "O 3.82 -1.13 -3.08", "Ta -3.38 4.53 -5.31", "H 3.68 -4.47 0.09"]}, "run_times": ["the ground state of a slab in VASP, in PBEsol and then r²SCAN and then HSE06, with its answer to a field (104 atoms): 2,956 s on 16 vCPUs (Intel Xeon).", "a core hole of a slab in VASP, in PBEsol and then r²SCAN and then HSE06, 5 runs (104 atoms): 970 to 1,559 s each on 16 vCPUs (AMD EPYC, Intel Xeon)."]}